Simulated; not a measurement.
{"title": "H• breaking the Si–O back bond of (*O)₃SiF, from the O side, on α-cristobalite SiO₂(101) with 4.9 single silanols per nm²", "sort": "a radical's attack on a back bond", "process": "chemical etching, by neutral molecules or atoms in a vacuum, with no ions, light or solvent", "equation": "(*O)₃SiF + H(g) → (*O)₂SiF• + *OH", "notation": "A star marks an atom that is bound to the rest of the solid, a dot a dangling bond, and (g) one molecule or atom in the gas.", "surface": "α-cristobalite SiO₂(101) with 4.9 single silanols per nm². On the reacting Si atom, F took the place of OH.", "molecules": ["H, hydrogen atom"], "series": [{"series": "A radical breaks one of a surface atom's bonds (the etchant: H; the surface: α-cristobalite SiO₂(101) with 4.9 single silanols per nm²; the site: 1; the bond: to *O (a back bond); the atom's end groups: F; the atom's bonds to the solid: 3)", "what_changes": "the atom that the radical attacks", "here": "its neighbour"}, {"series": "A radical breaks one of a surface atom's bonds (the etchant: H; the surface: α-cristobalite SiO₂(101) with 4.9 single silanols per nm²; the site: 1; the atom's end groups: F; the atom's bonds to the solid: 3; the atom that the radical attacks: its neighbour; the kind of bond: one to the solid)", "what_changes": "the atom's replaced neighbours, and where an atom has unlike bonds the one that breaks", "here": "none, bond to *O (a back bond)"}, {"series": "A radical breaks one of a surface atom's bonds (the etchant: H; the atom's end groups: F; the atom's bonds to the solid: 3; the atom that the radical attacks: its neighbour; the kind of bond: one to the solid)", "what_changes": "the surface and its site", "here": "α-cristobalite SiO₂(101) with 4.9 single silanols per nm²; site 1; (*O)₃SiF; bond to *O (a back bond)"}, {"series": "A radical breaks one of a surface atom's bonds (the etchant: H; the surface: α-cristobalite SiO₂(101) with 4.9 single silanols per nm²; the site: 1; the atom's end groups at first: F; the atom that the radical attacks: its neighbour; the kind of bond: one to the solid; the earlier steps' gas: HF)", "what_changes": "the number of earlier steps on that atom", "here": "0, (*O)₃SiF, bond to *O (a back bond)"}], "method": {"slab": "The slab was cut from the bulk crystal, with two sheets of tetrahedra. Its lowest layers are held at the bulk's places, and their cut bonds are capped with H. Its top was annealed with the learned potential PET-MAD-S 1.6, and r²SCAN+rVV10 then chose among several forms. For this record DFT relaxed all but the 40 held atoms of the slab's 111 (Si₃₂H₁₅O₆₃F), in a periodic cell of 12.86 by 12.86 Å at 99° (1.63 nm²) that is 22.5 Å high. The cell's sides and the held atoms' places were set beforehand, with our DFT code, another plane-wave PAW code.", "dft": "Plane-wave PAW DFT in VASP 6.6.1, with a cutoff of 500 eV, the Γ point alone, Gaussian smearing of 0.01 eV and a dipole correction. Each gas is one molecule in a box, at the same cutoff. The PAW datasets are VASP's F_GW_new, H_GW, O_GW_new and Si, whose projectors are applied in real space on slabs. Structures were converged on r²SCAN+rVV10's own forces, to 0.03 eV/Å unless a doubt says otherwise, by our optimiser, in which a learned potential only chooses the next point. Each energy is then a single point from a fresh start, with its total moment held at a whole number. Where a closed shell on a slab had orbitals that polarise easily, or a narrow gap, a start with opposed moments was tried too, and a triplet if that won, if the gap was narrow or, in r²SCAN+rVV10, if one atom had filled and empty levels close together. A molecule with a small gap was tried at other total moments. Other methods began from r²SCAN+rVV10's moments, and on a slab kept an open shell's total. The lowest state is given, and that search can miss a lower one. The values in HSE06-D3(BJ), rev-vdW-DF2 and RPBE are such single points on r²SCAN+rVV10's structures, and not those methods' own minima or saddles. RPBE has no dispersion term, so can put a state that dispersion binds, as it does a large adsorbed molecule, far too high. Short launches in RPBE start each run, seed its spins, and print the charges of r²SCAN+rVV10's orbitals, which they then hold still. Their energies and forces, of which VASP can warn, aren't used. HSE06's exact exchange is on VASP's coarser grid (PRECFOCK = Fast), which by an estimate puts about 1% of such cases off by 0.02 to 0.05 eV, or over 10% of a small value.", "search": "Paths were searched with the potential PET-MAD (PET-MAD-S 1.6, learned from r²SCAN without spin), with D3(BJ) added. From 3 choices of reacting atoms it relaxed 168 poses with the bonds half made, tried to climb from 18 of them to saddles, and drove the bonds from 16 other starts, and found 11 paths, repeats included. 2 of the lowest paths were then tried in DFT. The record gives one that runs downhill from the gas if there is one, and otherwise the lowest, preferring those without side reactions. Each saddle has a negative curvature in DFT, and was followed down on both sides. A lower path, or another reaction altogether, may exist. Any barrier between the gas and the path's start wasn't searched for in DFT. Beside those counts, a second search from 31 new starts, with another learned potential, offered DFT one further path. The path that is given came from it. Paths that begin after some other reaction were refused. The lowest product was also sought by a second search, from new starts. Products with no other broken bond were also sought from every side of the bond. In a further try DFT led the etchant to the bond along 5 open lines, which PET-MAD had helped to choose. On a line, one of the etchant's atoms was held near points 0.2 Å apart while the rest relaxed roughly, and was then let go. Saddles were sought freely from the humps of any line that ended as asked. Of 5 starts, none gave the step's new bonds with no other change, and none took the etchant to another atom or bond.", "clusters": "A value “on a cluster” is the slab's in HSE06-D3(BJ), plus the named method's less HSE06-D3(BJ)'s on H6FO3Si2, which is cut from each structure around the reacting atoms, with H on its 5 cut bonds. A gas is its own cluster. Those runs are PySCF's, all-electron and scalar-relativistic (X2C), with density fitting and no counterpoise correction. The functionals are in x2c-TZVPPall with added diffuse functions, and the VV10 and rVV10 terms are evaluated on densities that were converged without them. CCSD(T) is on restricted Hartree–Fock orbitals in x2c-TZVPPall, with a frozen core, and without the empty natural orbitals that MP2 and HSE06 hardly fill. MP2 adds those orbitals and the step to x2c-QZVPPall with diffuse functions, without extrapolating. Whatever the cluster leaves out, such as most of a molecule's binding by dispersion, stays the hybrid's. As a test of the cut, the change from r²SCAN+rVV10 to HSE06-D3(BJ) in the barrier differs by 0.02 eV between cluster and slab, or 1% of that value. In six steps of deposition, ωB97M-V's values on a cluster lay a mean 0.07 eV (6%) from its values on the whole slab in our DFT code, mostly binding more, and 0.19 eV (25%) for one adsorption.", "zero_point_terms": "They are harmonic, from the vibrations of 7 atoms at and around the reacting bonds, with all the others held. DFT's are from central differences of 0.03 Å, which soften the turning of an X–H, so that a free H₂'s or HF's reads up to about 200i cm⁻¹. "}, "known_errors": ["For five abstractions of H from silanes and germane by H or Br atoms in the gas, whose measured activation energies are 0.03 to 0.22 eV, r²SCAN+rVV10 and HSE06-D3(BJ) gave no barrier, and CCSD(T) on r²SCAN+rVV10's paths was 67% too low, so all missed our mark. The highest step of one atom's removal didn't predict the measured activation energies of eight whole etches of Si and SiO₂, and missed our mark. Three of those, all by halogens or their atoms, had a stage for which no path to a stable product was found, and the other five were off by 0.8 eV on average (about 80%). These checks, and any counts of repeated searches, are from calculations in our DFT code, another code. The quickest 26 of 28 steps that were searched afresh in both codes had the same sort of outcome, though in one a search found only a part of the path. Their r²SCAN+rVV10 barriers and other energies differed by a mean 0.018 eV (under 2%), and by at most 0.05 eV but for two reaction energies (0.13 and 0.28 eV), whose searches probably found different products. The other 2 weren't compared.", "In a random 44 steps with a whole barrier, a harder search from another seed moved that by a mean 0.04 eV (3%), and lowered no highest saddle by over 0.05 eV, but in two it found only a barrier 0.3 or 0.5 eV (5 or 48%) higher. Of eight with a partial or stray path, it lowered one by 1.05 eV (75% of those barriers' mean). Of 11 with no barrier, it gave a saddle in one. ", "Energies are electronic ones, extrapolated to no smearing, with no zero-point, thermal or entropy terms and no spin–orbit coupling. They hold for this slab and coverage, and the slab's size wasn't varied for this case.", "A radical's barrier depends on the side from which it comes, and even a harder search can miss the best side. "], "doubts": ["Semilocal DFT spreads an unpaired electron too widely, which usually lowers a radical's barriers, and can remove them.", "Some of these results are doubtful; see the notes after them."], "reacting_bonds": {"mechanism_searched": "The radical binds to O, and the bond parts. An attack on the bond's other atom is another step.", "site_and_mechanism": "directly", "bonds_to_form": ["O85–H112"], "bonds_to_break": ["Si81–O85"]}, "outcome": "One saddle was found on the path.", "values": [{"quantity": "barrier", "definition": "The energy of the saddle less that of the path's start.", "eV": {"r²SCAN+rVV10": 1.57, "CCSD(T) on a cluster": 1.95, "HSE06-D3(BJ)": 1.69, "rev-vdW-DF2": 1.37, "RPBE": 1.5, "ωB97M-V on a cluster": 1.82}, "agreement": "The slab's 3 methods with dispersion span 0.32 eV, or 20% of r²SCAN+rVV10's value.", "zero_point_term_to_add_eV": {"r²SCAN+rVV10": 0.05}}, {"quantity": "saddle's energy from the gas", "definition": "The energy of the saddle less that of the reactants apart. It's negative where the saddle lies below the gas's level.", "eV": {"r²SCAN+rVV10": 1.5, "CCSD(T) on a cluster": 1.92, "HSE06-D3(BJ)": 1.65, "rev-vdW-DF2": 1.3, "RPBE": 1.56, "ωB97M-V on a cluster": 1.8}, "agreement": "The slab's 3 methods with dispersion agree on the sign, and span 0.35 eV, or 23% of r²SCAN+rVV10's value. RPBE, without dispersion, has the same sign as r²SCAN+rVV10.", "zero_point_term_to_add_eV": {"r²SCAN+rVV10": 0.07}}, {"quantity": "reverse barrier", "definition": "The energy of the saddle less that of the path's end.", "eV": {"r²SCAN+rVV10": 0.67, "CCSD(T) on a cluster": 0.76, "HSE06-D3(BJ)": 0.72, "rev-vdW-DF2": 0.66, "RPBE": 0.62, "ωB97M-V on a cluster": 0.72}, "agreement": "The slab's 3 methods with dispersion span 0.06 eV, or 9% of r²SCAN+rVV10's value.", "zero_point_term_to_add_eV": {"r²SCAN+rVV10": -0.17}}, {"quantity": "largest rise", "definition": "Each method's own largest rise from one state to a later one, between the reactants and the products, among the states that it calculated. In r²SCAN+rVV10 it's from the path's start to the saddle.", "eV": {"r²SCAN+rVV10": 1.57, "CCSD(T) on a cluster": 1.95, "HSE06-D3(BJ)": 1.69, "rev-vdW-DF2": 1.37, "RPBE": 1.56, "ωB97M-V on a cluster": 1.82}, "agreement": "The slab's 3 methods with dispersion span 0.32 eV, or 20% of r²SCAN+rVV10's value.", "zero_point_term_to_add_eV": {"r²SCAN+rVV10": 0.05}}, {"quantity": "adsorption energy", "definition": "The energy of the path's start less that of the reactants apart. It's negative where the gas binds, before it reacts. Only places near the reacting sites were searched.", "eV": {"r²SCAN+rVV10": -0.08, "CCSD(T) on a cluster": -0.03, "HSE06-D3(BJ)": -0.05, "rev-vdW-DF2": -0.07, "RPBE": 0.06, "ωB97M-V on a cluster": -0.02}, "agreement": "The slab's 3 methods with dispersion agree on the sign, and span 0.03 eV. RPBE, without dispersion, has the opposite sign to r²SCAN+rVV10.", "zero_point_term_to_add_eV": {"r²SCAN+rVV10": 0.03}}, {"quantity": "reaction energy", "definition": "The energy of the path's end less that of the reactants apart. It's negative where the step releases energy. The product is the minimum in which this path ends, and may not be the lowest.", "eV": {"r²SCAN+rVV10": 0.83, "CCSD(T) on a cluster": 1.16, "HSE06-D3(BJ)": 0.93, "rev-vdW-DF2": 0.64, "RPBE": 0.94, "ωB97M-V on a cluster": 1.09}, "agreement": "The slab's 3 methods with dispersion agree on the sign, and span 0.29 eV, or 35% of r²SCAN+rVV10's value. RPBE, without dispersion, has the same sign as r²SCAN+rVV10.", "zero_point_term_to_add_eV": {"r²SCAN+rVV10": 0.24}}, {"quantity": "reaction energy to the lowest product found", "definition": "The same equation's energy, to the lowest product of a separate search over sites and conformers, which a learned potential proposed and DFT relaxed. No path to that product was calculated. This case's series take this value. Its route or site: directly. In it O57 is bonded to H112 and Si53; Si81 is bonded to F111, O85 and O78; H112 is bonded to O57.", "eV": {"r²SCAN+rVV10": 0.61, "HSE06-D3(BJ)": 0.66, "rev-vdW-DF2": 0.4, "RPBE": 0.58}, "agreement": "The slab's 3 methods with dispersion agree on the sign, and span 0.26 eV, or 43% of r²SCAN+rVV10's value. RPBE, without dispersion, has the same sign as r²SCAN+rVV10."}], "rate_constants": {"about": "log₁₀ of rates in s⁻¹ over one saddle at one site, by harmonic transition-state theory. Each takes its method's energies, and r²SCAN+rVV10's quantum vibrations of the atoms that the zero-point terms cover, with those under 50 cm⁻¹ raised to that. The spread is that of the methods with dispersion. It isn't the whole error, since tunnelling, other paths, anharmonic motion and the other atoms' entropy are left out. None is given where a barrier is too low for the theory, or from a molecule that the method binds by under 3kT. They haven't been checked against measurements, and aren't rates of growth or etching.", "tables": [{"of": "From the gas over the saddle. It's for a free site and an ideal gas at 1 Torr, and holds while adsorbed molecules mostly desorb again. None is given where they would mostly fill the site.", "rates": [{"celsius": 25, "log10_per_second": {"r²SCAN+rVV10": -21.0, "CCSD(T) on a cluster": -28.2, "HSE06-D3(BJ)": -23.5, "rev-vdW-DF2": -17.6, "RPBE": -22.1, "ωB97M-V on a cluster": -26.2}, "spread_in_decades": 10.6}, {"celsius": 250, "log10_per_second": {"r²SCAN+rVV10": -9.8, "CCSD(T) on a cluster": -13.8, "HSE06-D3(BJ)": -11.2, "rev-vdW-DF2": -7.8, "RPBE": -10.4, "ωB97M-V on a cluster": -12.7}, "spread_in_decades": 6.0}, {"celsius": 600, "log10_per_second": {"r²SCAN+rVV10": -3.8, "CCSD(T) on a cluster": -6.2, "HSE06-D3(BJ)": -4.6, "rev-vdW-DF2": -2.6, "RPBE": -4.1, "ωB97M-V on a cluster": -5.5}, "spread_in_decades": 3.6}]}, {"of": "Backwards from the path's end over the saddle.", "rates": [{"celsius": 25, "log10_per_second": {"r²SCAN+rVV10": 4.1, "CCSD(T) on a cluster": 2.4, "HSE06-D3(BJ)": 3.1, "rev-vdW-DF2": 4.2, "RPBE": 4.9, "ωB97M-V on a cluster": 3.2}, "spread_in_decades": 1.8}, {"celsius": 250, "log10_per_second": {"r²SCAN+rVV10": 7.8, "CCSD(T) on a cluster": 6.9, "HSE06-D3(BJ)": 7.3, "rev-vdW-DF2": 7.9, "RPBE": 8.3, "ωB97M-V on a cluster": 7.3}, "spread_in_decades": 1.0}, {"celsius": 600, "log10_per_second": {"r²SCAN+rVV10": 9.8, "CCSD(T) on a cluster": 9.2, "HSE06-D3(BJ)": 9.5, "rev-vdW-DF2": 9.9, "RPBE": 10.1, "ωB97M-V on a cluster": 9.5}, "spread_in_decades": 0.7}]}]}, "states": {"about": "All of these are r²SCAN+rVV10's, unless a key names another method. An atom's number is its place in the cell, and a bonded neighbour is any atom within about 1.3 times the sum of the covalent radii, which at a saddle can be a mere contact. Energies count from the surface before the step, with any arriving gas far away. An imaginary wavenumber is from DFT's curvature along a direction that the optimiser's model gave, so its size is roughly a lower limit. Stiff vibrations are the harmonic ones above 1300 cm⁻¹, of the atoms around the reacting bonds alone. An atom's moment is that within its Voronoi cell. A slab's gap and edges are those of the whole thin slab at its k-points, surface states and underside included, so they aren't the material's own. The dipole is the whole cell's, and is positive where its positive end is on top. Bader's charges are from VASP's smooth valence density, in basins that critic2 found, and in tests lay up to 0.23 e from those of our DFT code (about 6% of Si's, and 10% of H's). ", "in_order": [{"state": "the surface before the step", "is": "a minimum", "lengths_Å": {"Si81–O85": 1.61}, "bonded_neighbours_Å": {"Si81": "F111 1.58, O85 1.61, O57 1.61, O78 1.61", "O85": "Si81 1.61, Si61 1.62"}, "bader_charges_e": {"Si81": 3.26, "O85": -1.62}, "gap_eV": {"r²SCAN+rVV10": 6.68, "HSE06-D3(BJ)": 7.76}, "band_edges_from_the_vacuum_eV": {"r²SCAN+rVV10": {"highest_filled": -8.21, "lowest_empty": -1.53}, "HSE06-D3(BJ)": {"highest_filled": -9.13, "lowest_empty": -1.37}}, "dipole_e_Å": -0.07, "angles_deg": {"Si81–O85–Si61": 141}}, {"state": "the arriving gas", "is": "an atom of H", "bonded_neighbours_Å": {"H112": "none"}, "bader_charges_e": {"H112": 0.0}, "moments_muB": {"molecule": 1.0, "H112": 1.0}}, {"state": "the path's start", "is": "a minimum", "energy_eV": -0.08, "lengths_Å": {"O85–H112": 3.19, "Si81–O85": 1.61}, "bonded_neighbours_Å": {"Si81": "F111 1.58, O85 1.61, O57 1.61, O78 1.61", "O85": "Si81 1.61, Si61 1.62", "H112": "none"}, "bader_charges_e": {"Si81": 3.26, "O85": -1.62, "H112": 0.01}, "moments_muB": {"cell": 1.0, "H112": 0.96}, "gap_eV": {"r²SCAN+rVV10": 5.1, "HSE06-D3(BJ)": 6.82}, "dipole_e_Å": -0.05}, {"state": "the saddle", "is": "a saddle", "energy_eV": 1.5, "lengths_Å": {"O85–H112": 1.18, "Si81–O85": 1.84}, "angles_deg": {"Si81–O85–H112": 70}, "imaginary_wavenumber_per_cm": 1052, "stiff_vibrations_per_cm": [1506], "bonded_neighbours_Å": {"Si81": "O57 1.62, O78 1.63, O85 1.84, F111 1.63, H112 1.82", "O85": "H112 1.18, Si61 1.67, Si81 1.84", "H112": "O85 1.18, Si81 1.82"}, "bader_charges_e": {"Si81": 2.96, "O85": -1.52, "H112": 0.24}, "moments_muB": {"cell": 1.0, "H112": 0.41, "O85": 0.21, "Si81": 0.19}, "gap_eV": {"r²SCAN+rVV10": 2.33, "HSE06-D3(BJ)": 2.96}, "dipole_e_Å": -0.17}, {"state": "the path's end", "is": "a minimum", "energy_eV": 0.83, "lengths_Å": {"O85–H112": 0.96, "Si81–O85": 2.35}, "stiff_vibrations_per_cm": [3793], "bonded_neighbours_Å": {"Si81": "F111 1.63, O57 1.63, O78 1.64", "O85": "H112 0.96, Si61 1.65", "H112": "O85 0.96"}, "bader_charges_e": {"Si81": 2.49, "O85": -1.46, "H112": 0.67}, "moments_muB": {"cell": 1.0, "Si81": 0.63}, "gap_eV": {"r²SCAN+rVV10": 2.74, "HSE06-D3(BJ)": 3.3}, "dipole_e_Å": 0.0}]}, "structures": {"about": "Positions in Å of the reacting groups and the atoms that hold them, with the vacuum along +z. The minima and saddles are r²SCAN+rVV10's. The slab is periodic in its plane, so two bonded atoms may be printed a cell apart.", "the path's start": "O57 5.28 11.15 11.67; Si61 7.40 14.08 11.86; O78 3.73 13.12 12.42; Si81 5.09 12.32 12.76; O85 6.34 13.33 12.83; F111 4.93 11.69 14.20; H112 8.66 12.12 14.67", "the saddle": "O57 5.29 11.18 11.65; Si61 7.40 14.14 11.85; O78 3.71 13.15 12.42; Si81 4.92 12.16 12.89; O85 6.25 13.45 12.84; F111 4.13 11.25 13.98; H112 6.43 12.71 13.75", "the path's end": "O57 5.23 11.12 11.68; Si61 7.48 14.19 11.81; O78 3.62 13.01 12.47; Si81 4.71 11.91 13.01; O85 6.39 13.54 12.87; F111 3.82 10.83 13.84; H112 6.68 13.51 13.79"}, "notes_on_the_results": {"doubts": ["Another proposed path, which might be lower, came to nothing in DFT. The path has a hump, at which no saddle was found."]}, "run_times": ["search for the step's paths with the learned potential PET-MAD and D3(BJ) (112 atoms): 4,078 s on 16 vCPUs (AMD EPYC).", "starts for a second search with the learned potential PET-MAD and D3(BJ) (112 atoms): 461 s on 8 vCPUs (AMD EPYC).", "searches for saddles and their ends with a learned potential, and not DFT (112 atoms): 47 s on one shared H100.", "single points on a second search's paths with the learned potential PET-MAD and D3(BJ) (112 atoms): 53 s on 4 vCPUs (Intel Xeon).", "search for the lowest product with the learned potential PET-MAD and D3(BJ) (112 atoms): 559 s on 16 vCPUs (AMD EPYC).", "first guesses at the step's saddles with the learned potential PET-MAD and D3(BJ) (112 atoms): 363 s on 16 vCPUs (AMD EPYC).", "relaxations with a learned potential, and not DFT (112 atoms): 57 s on one shared H100.", "checks of the proposed structures with the learned potential PET-MAD and D3(BJ) (112 atoms): 47 s on 8 vCPUs (AMD EPYC).", "search for open lines to the bond with the learned potential PET-MAD and D3(BJ) (112 atoms): 329 s on 16 vCPUs (AMD EPYC).", "search for an intact product with the learned potential PET-MAD and D3(BJ) (112 atoms): 359 s on 16 vCPUs (Intel Xeon).", "single points of a molecule or a capped cluster in HSE06-D3(BJ), ωB97M-V, r²SCAN+rVV10, in a triple-zeta basis, in PySCF, 5 runs (1 to 12 atoms): 7 to 136 s each on 8 vCPUs (AMD EPYC, Intel Xeon).", "CCSD(T) of a molecule or a capped cluster in a triple-zeta basis, with MP2 in a quadruple-zeta one, in PySCF, 2 runs (1 to 11 atoms): 4 to 152 s each on 8 vCPUs (AMD EPYC, Intel Xeon).", "CCSD(T) of a molecule or a capped cluster in a triple-zeta basis, with MP2 in a quadruple-zeta one, in PySCF, 3 runs (12 atoms): 448 to 553 s each on 16 vCPUs (Intel Xeon)."]}